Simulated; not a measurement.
{"formula": "NaFe2Mo3O12", "space_group": "P-1", "property": "Bader charges", "method": {"name": "r²SCAN+U (U = 2.5 eV on Fe and 2.7 eV on Mo), with Bader's analysis of the density", "program": "our DFT code", "known_error": "In our tests on over 100 crystals, our DFT code's and VASP's mean charges of an element differed by 0.01 e in the median, and by about 0.3 e at most, in perchlorates, where our DFT code's match a calculation with all the electrons."}, "notes": ["Sites are numbered by element in the order of the structure's list, and are given only where an element's atoms differ by 0.05 e or more.", "A Bader charge is not an oxidation state: in a salt it's usually smaller, and in an alloy it also counts how the atoms share the space.", "Our own script averages the atoms' charges, and gives any maximum of the density on a bond between two like atoms of a non-metal or metalloid to those atoms.", "The remaining notes are on the crystal's structure and ground state.", "In our tests on oxides, the gap in r²SCAN with a U missed measured ones by 0.5 eV on average, and was about as often too wide as too narrow.", "r²SCAN+U can choose the wrong magnetic order, or give one to a crystal that really has none."], "values": {"mean_charges_e": {"Na": 0.91, "Fe": 1.81, "Mo": 2.78, "O": -1.07}, "charges_of_unlike_sites_e": {"Fe1": 2.04, "Fe2": 1.59, "O1": -1.04, "O2": -1.1, "O3": -1.01, "O4": -0.98, "O5": -1.14, "O6": -1.11, "O7": -1.03, "O8": -1.04, "O9": -1.19, "O10": -1.09, "O11": -1.05, "O12": -1.09}, "mean_basin_volumes_Å3": {"Na": 9.1, "Fe": 8.5, "Mo": 11.0, "O": 16.5}}, "structure": {"cell": {"a": 6.828, "b": 6.884, "c": 11.704, "alpha": 77.03, "beta": 76.6, "gamma": 88.94}, "sites": [["Na", "2i", 0.1849, 0.11, 0.3705], ["Fe", "2i", 0.3088, 0.7947, 0.9069], ["Fe", "2i", 0.3198, 0.1873, 0.6889], ["Mo", "2i", 0.2041, 0.7052, 0.2422], ["Mo", "2i", 0.2492, 0.255, 0.9998], ["Mo", "2i", 0.3451, 0.7473, 0.6035], ["O", "2i", 0.0074, 0.7504, 0.9289], ["O", "2i", 0.0191, 0.1659, 0.7137], ["O", "2i", 0.1499, 0.842, 0.5385], ["O", "2i", 0.1723, 0.4505, 0.2922], ["O", "2i", 0.2835, 0.7612, 0.0797], ["O", "2i", 0.2768, 0.0962, 0.895], ["O", "2i", 0.3054, 0.4914, 0.66], ["O", "2i", 0.3297, 0.4993, 0.9196], ["O", "2i", 0.3505, 0.8638, 0.7305], ["O", "2i", 0.3871, 0.7959, 0.3035], ["O", "2i", 0.3862, 0.1755, 0.1122], ["O", "2i", 0.4184, 0.2024, 0.5012]], "relaxed_in": "r²SCAN+U (U = 2.5 eV on Fe and 2.7 eV on Mo)", "starting_structure": "a measured one from the Crystallography Open Database"}, "ground_state": {"method": "r²SCAN+U", "program": "our DFT code", "energy_above_hull_meV_per_atom": 9, "magnetic_order": "antiferromagnetic"}, "run_times": {"this_property": ["Our DFT code, r²SCAN+U single point with Bader charges (72 atoms, 48 k-points, spin-polarised): 9.5 min on 16 vCPUs (AMD EPYC)."]}}